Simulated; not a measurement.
{"formula": "YCuSe2", "space_group": "P2/m", "property": "point defect", "of": {"defect": "Mg on Y's site", "site": ["Y", "1a", 0, 0, 0]}, "method": {"name": "r²SCAN supercell at one k-point, searched from several starting structures in PBEsol, corrected for its size, and set against HSE06's band edges", "program": "VASP 6.6.1, with our DFT code for the band edges and the permittivity, and pydefect 0.10.1 for the correction", "known_error": "Twenty-four acceptors' levels were 0.26 eV from measured ones on average, and mostly too deep; formation energies were 0.5 eV off for Schottky and Frenkel pairs, nearly all in halides, and a like calculation of neutral oxygen vacancies was 0.8 eV off."}, "notes": ["Charges from +1 to −1 were calculated, in a supercell of 48 atoms whose images lie 9.5 Å apart. There, at one mean-value k-point, away from Γ, VASP relaxed nine defect structures with PBEsol, and then, with r²SCAN, the best at each charge that the defect held. A relaxation stops, often at its first step in the second functional, once it is predicted to gain under 4 meV more in the first or 8 meV in the second, and that gain is counted. One that runs out of steps may have up to 50 meV left. The size correction (after Kumagai and Oba) uses a static permittivity of 11.6 to 17.1 by axis. Of two sites it is on the one that is lowest at a charge of −1, by 0.10 eV in PBEsol. Its other charges were started only there, and on another site its levels may differ.", "Only the nearest neighbours are listed, so longer bonds may be left out.", "The remaining notes are on the crystal's structure and ground state.", "r²SCAN puts Cu's and Ag's filled d levels too high, so such a compound's gap is typically 0.6 to 1.1 eV too narrow, and can close."], "caution": "Some of these results are doubtful; see the notes after them.", "structure": {"cell": {"a": 6.448, "b": 4.07, "c": 7.048, "beta": 91.22}, "sites": [["Y", "1a", 0, 0, 0], ["Y", "1f", 0, 0.5, 0.5], ["Cu", "2m", 0.3663, 0, 0.3397], ["Se", "2m", 0.2532, 0, 0.6718], ["Se", "2n", 0.2557, 0.5, 0.1711]], "relaxed_in": "r²SCAN", "starting_structure": "a calculated one from the Alexandria database"}, "values": {"host_band_gap_eV": 1.61, "stable_charges": [0, -1], "transition_levels": [{"charges": "0/-1", "above_valence_band_eV": 0.03, "below_conduction_band_eV": 1.58, "kind": "shallow acceptor"}], "formation_energy_with_fermi_level_at_valence_band_top_eV": {"0": 1.13, "-1": 1.16}, "formation_energy_with_fermi_level_in_mid_gap_eV": 0.36, "growth_for_these_energies": {"favours_the_defect": "most", "chemical_potentials_from_elements_at_0_K_eV": {"Mg": -2.47, "Y": -4.78}, "in_equilibrium_with": ["the phases into which the crystal would decompose, in its place", "elemental Cu", "solid Cu₃Se₂ from the Materials Project", "solid Y₂Se₃ from the Materials Project", "solid MgSe from the Materials Project"]}}, "ground_state": {"method": "r²SCAN", "program": "our DFT code", "energy_above_hull_meV_per_atom": 7, "magnetic_order": "none"}, "notes_on_the_results": {"notes": ["Aligned by the mean electrostatic potential, HSE06's valence-band top lies 0.48 eV below r²SCAN's, and its conduction-band bottom 0.07 eV above r²SCAN's, whose gap is 1.05 eV with the supercell's settings. Unless it is said below, a deep level stays put while those edges move, so its depth changes by that edge's shift.", "The level (0/−1) is shallow: no deeper state of its hole was found by a search that began in PBEsol, and a hydrogen-like model with a calculated band mass of 0.5 free-electron masses binds it by roughly 0.03 eV.", "At a charge of −1, it has 6 Se at 2.81 Å and 2 Cu at 3.36 Å, where Y had 6 Se at 2.87 Å and 2 Cu at 3.33 Å.", "These energies put the crystal 7 meV per atom above its competing phases of other formulas, which is within the functional's error, so it is taken as level with them, which narrows the chemical potentials' range or fixes them.", "With the Fermi level less than 0.45 eV below the conduction-band bottom its energy is below zero, so it would form until it had pushed the Fermi level back.", "Another form of this crystal is 4 meV per atom lower, so this one may be unstable to a distortion that this supercell can't hold."]}, "run_times": {"this_property": ["Our DFT code, r²SCAN single point (8 atoms, 48 k-points): 9 s on 4 vCPUs (Intel Xeon).", "Our DFT code, HSE06 single point with band energies (8 atoms, 105 k-points, bands at 3 k-points): 3.4 min on 16 vCPUs (Intel Xeon).", "Our DFT code, r²SCAN single point with band energies (8 atoms, 96 k-points, bands at 4 k-points): 24 s on 4 vCPUs (Intel Xeon).", "Our DFT code, r²SCAN DFPT Γ-point phonons, permittivity and Born charges with their ground state (8 atoms, 128 k-points, 432-point k-mesh for the density and further k-points of its own for the field's response): 4.1 min on 16 vCPUs (Intel Xeon).", "pydefect, finite-size charge corrections, 8 runs: 2 to 3 s each on 4 vCPUs (AMD EPYC), summing to 18 s.", "Its runs, timed or not, include those on the perfect crystal, and any on an element, but not those behind its hull of competing phases."]}}